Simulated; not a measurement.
{"formula": "UICl2", "space_group": "Cmcm", "property": "band gap", "method": {"name": "HSE06, without phonons or spin–orbit coupling", "program": "dft", "known_error": "We have no test on such magnets, and in our tests on four magnetic dioxides of actinides HSE06 missed the measured gap by 0.3 eV on average."}, "notes": ["Spin–orbit coupling, which is left out, splits a partly filled f shell, and may change this gap markedly.", "Coordinates of k are in the reciprocal axes of the conventional cell.", "The remaining notes are on the crystal's structure and ground state.", "A partly filled 5f shell has several states in r²SCAN, and a calculation can end in one that is up to 0.1 eV per atom above the lowest, with another gap and another ranking of the magnetic orders.", "The ground state's moments on uranium are the spins alone, without the orbital moments that spin–orbit coupling brings. The real moments on uranium, and their order, may be quite different, or they may vanish.", "r²SCAN puts the filled 5f levels of uranium too high and the empty ones too low, so the real gap may be much wider than r²SCAN's, as it was by 1.5 to 2 eV in our tests of three dioxides.", "r²SCAN+rVV10 can choose the wrong magnetic order, or give one to a crystal that really has none."], "caution": "The crystal's structure or ground state is in some doubt; see the notes after the results.", "structure": {"cell": {"a": 4.386, "b": 11.794, "c": 8.667}, "sites": [["U", "4c", 0, 0.258, 0.25], ["I", "4c", 0, 0.5523, 0.25], ["Cl", "8f", 0, 0.159, 0.5633]], "relaxed_in": "r²SCAN+rVV10", "starting_structure": "a calculated one from the Alexandria database"}, "values": {"band_gap_eV": 2.24, "gap_type": "direct", "valence_top_at": "zone-boundary point k = (0, 1, 0)", "conduction_bottom_at": "zone-boundary point k = (0, 1, 0)", "least_direct_gap_eV": 2.24, "band_gap_with_spin_orbit_eV": null}, "ground_state": {"method": "r²SCAN+rVV10", "program": "dft", "energy_above_hull_meV_per_atom": 14, "band_gap_eV": 1.13, "band_gap_with_spin_orbit_eV": 0.97, "magnetic_order": "ferromagnetic"}, "notes_on_the_results": {"notes": ["Both edges belong to the majority spin.", "The valence bands are as high at a point near k = (0, 1, 0.25), to within 0.01 eV.", "HSE06 with spin–orbit coupling isn't set up here for magnets. The change that the coupling makes in r²SCAN+rVV10 would leave a gap of 2.08 eV, but what it does to this partly filled shell there needn't hold in HSE06.", "The remaining notes are on the crystal's structure and ground state.", "The crystal's relaxation moved far from the starting structure.", "The crystal's strongest bonds, judged by their lengths, formed layers before its relaxation, and now form a three-dimensional network."]}, "run_times": {"this_property": ["HSE06 single point with band energies, 2 runs (8 atoms, 45 k-points, bands at 7 k-points, spin-polarised): 2.7 to 3.4 min each on 16 vCPUs (Intel Xeon).", "PBEsol+U single point, 2 runs (8 atoms, 12 k-points, spin-polarised): 8 to 13 s each on 4 vCPUs (Intel Xeon).", "PBEsol+U search for the lowest filling of the orbitals (8 atoms, 12 k-points, spin-polarised, light settings): 15 s on 4 vCPUs (Intel Xeon).", "Together these used 1.7 vCPU-hours."]}}